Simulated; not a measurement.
{"material": "amorphous SiO₂/largely crystalline HfO₂ with an oxide layer of Pr, at 10.9×10¹⁴ cations/cm²", "family": "thinner and thicker dipole layers between amorphous silica and largely crystalline hafnia", "design": {"dopant": "Pr", "codopant": null, "share": 50, "cations": 12}, "added_cations_1e14_per_cm2": {"Pr": 10.88}, "method": "Learned potentials made this structure. NEP89 quenched the two films, and PET-MAD relaxed them, and then, with every mass set to 25 u, melted the middle of the stack at 5000 K, held it at 3200 K for 4.5 ps, cooled it to 1400 K in 9 ps and then to 100 K, and relaxed it. r²SCAN in our DFT code at 500 eV (PAW, Γ point, dipole correction) then relaxed it for up to 12 steps, towards 0.12 eV/Å. Atoms tagged 0 stayed where the potentials put them, and those tagged 2 moved as one body. The undoped stacks' and crystalline oxides' values were calculated beforehand in our DFT code, with the same PAW files. A threshold shift is the vacuum step of a blank, which is the same stack with a layer of HfO₂, less this stack's. The learned potential is poor for open 4f shells, so it melted La in place of Pr, and only the DFT relaxation tells the two apart. There Pr is trivalent, with its 4f electrons held in the core, so their levels are left out of the gap. The blank's layer has as many cations as this one. What HSE06 adds to the blank is taken from a blank with eight. No cell was tested for whether bonds still join the silica to the hafnia.", "check_against_measurements": "At this dose the method failed its check. With La, Al and Y, mean shifts from the blank were 0.37 V off, where predicting no shift gives 0.29, though the three came out in the measured order. From the stack with no layer, which wasn't the check's zero, they were 0.20 V off. The measured values were interpolated or scaled from other doses, and the other elements and quantities are unchecked at this one. No measured shift was compared for Pr.", "limits": "There is no silicon channel, gate metal or fixed charge, and the layer was put at the interface by hand. The potentials have no explicit long-range electrostatics. PET-MAD's energies favour large dipoles more than r²SCAN's do, so it probably exaggerates differences between layers. The slab's free faces can set its gap. The melt's height is fixed by an assumed volume for each oxide, which the added thickness mostly repeats.", "note": "This is one small glass. Its step scatters from glass to glass by 0.6 to 1.2 V, depending on the layer, so only the mean of many is a prediction. A state's shares are as our DFT code divides it among the atoms, and another division would give other shares.", "caution": "Some of these results are doubtful; see the notes after them.", "zero_of_the_shifts": "The blank only adds HfO₂ to HfO₂, which should shift nothing, yet its vacuum step lies 0.41 ± 0.05 V from that of the stack with no layer, for an unknown cause. So the zero of these shifts is unsure by about that much, and those from the blank were mostly more negative than the measured ones.", "threshold_shift_of_all_cells_V": {"mean": -0.858, "standard_error": 0.08, "cells": 127, "mean_from_the_stack_with_no_layer": -0.445}, "r2SCAN": {"vacuum_step_hafnia_less_silica_eV": -0.667, "slab_gap_eV": 4.225, "highest_filled_state_shares": {"O": 0.95, "Si": 0.0, "Hf": 0.02, "Pr": 0.03}, "lowest_empty_state_shares": {"O": 0.56, "Si": 0.06, "Hf": 0.05, "Pr": 0.33}, "threshold_shift_V": -1.278, "largest_force_left_eV_per_angstrom": 0.097, "dopants": {"Pr": {"effective_coordination_number": 5.36, "oxygen_bond_angstrom": 2.411, "share_of_its_oxygens_on_Si": 0.29, "share_of_its_oxygens_on_Hf": 0.62}}, "Si_O_Si_bridges": 42, "oxygens_on_one_Si": 12, "O_O_bonds": 0}, "structure_from_the_learned_potentials": {"cell_angstrom": [10.5, 10.5, 31.0], "elements": "O O O O O Si Si O O O O O O O Si O O Si O O O Si Si Si Si O O Si O O O Si O Si O O O O O O O Si O O O Si O Si O O Si Si O O Si O Si O O Si Si O O O Si O Si O O Si O Si Hf Hf Hf Hf Hf O O O O Hf O O Hf O Hf Hf Hf O O O O Hf O Hf O O O O O O O O O O O O O O O Hf Hf O Hf O Hf O O O Hf O Hf O O O O Hf O Hf O Hf Hf Hf O O O O O O O O O Hf Pr O O O O O Pr O Pr O Pr Pr O O Pr O O O Pr O Pr O Pr O Pr O Pr O O Pr", "tags": "111011110011111000011110100010110000011011011000010000010010110001100001212121212122212122111222111222212211211212212212111122111111212212212211111111111111111111111111111111", "positions_angstrom": [[9.704, 8.436, 10.062], [2.323, 7.457, 10.425], [2.303, 4.801, 10.08], [6.349, 4.383, 5.822], [6.775, 7.347, 11.645], [4.769, 10.204, 13.043], [2.832, 6.012, 11.075], [4.467, 6.043, 11.135], [3.03, 7.819, 6.175], [0.044, 4.913, 8.553], [0.138, 0.402, 9.987], [3.284, 9.627, 13.586], [6.887, 8.873, 9.529], [6.259, 7.03, 15.401], [1.418, 0.331, 10.982], [4.617, 9.996, 6.343], [5.6, 1.878, 5.829], [1.66, 4.864, 8.609], [2.139, 3.711, 7.577], [3.582, 3.638, 12.339], [8.089, 9.607, 12.048], [7.584, 3.434, 10.858], [2.462, 8.722, 9.43], [7.954, 4.515, 6.087], [6.071, 6.145, 10.812], [3.749, 8.804, 8.523], [10.024, 2.492, 7.508], [2.183, 3.877, 5.956], [6.541, 2.724, 9.898], [4.959, 3.397, 7.902], [5.732, 10.096, 14.343], [1.666, 9.764, 13.815], [3.728, 3.622, 5.526], [8.817, 10.15, 6.223], [9.662, 0.844, 5.491], [1.021, 2.878, 5.361], [1.15, 9.013, 8.521], [4.439, 1.25, 12.637], [7.728, 2.626, 12.227], [2.187, 6.271, 8.014], [1.886, 5.988, 12.384], [3.589, 2.235, 11.632], [5.723, 0.973, 8.301], [6.29, 6.379, 9.224], [2.653, 10.013, 10.409], [6.803, 7.678, 8.373], [1.872, 5.429, 5.547], [10.202, 9.527, 9.005], [5.679, 7.827, 7.204], [2.495, 2.946, 15.857], [5.149, 3.364, 6.274], [10.038, 2.383, 5.88], [9.385, 9.998, 7.724], [8.171, 4.303, 7.702], [5.798, 0.552, 6.719], [4.044, 2.12, 10.084], [9.48, 3.697, 8.45], [8.848, 3.365, 5.34], [6.273, 5.385, 17.49], [4.233, 8.568, 7.009], [6.881, 8.928, 11.21], [9.014, 3.369, 9.995], [7.244, 10.468, 6.339], [8.555, 5.945, 5.57], [9.135, 7.288, 6.289], [1.132, 0.573, 14.621], [5.272, 2.313, 9.056], [8.223, 7.359, 7.648], [0.26, 7.228, 6.467], [1.817, 6.752, 6.502], [8.934, 8.699, 5.488], [5.851, 5.538, 15.903], [0.955, 1.375, 25.223], [6.118, 3.511, 18.583], [3.55, 3.125, 24.139], [10.008, 8.526, 21.358], [8.798, 6.625, 24.115], [3.792, 3.011, 22.028], [2.433, 4.874, 23.843], [9.017, 3.188, 22.017], [7.678, 4.876, 23.831], [10.415, 2.91, 18.659], [4.92, 3.129, 25.612], [7.362, 10.12, 25.649], [6.214, 1.374, 25.235], [9.291, 6.557, 21.833], [3.55, 6.627, 24.136], [3.053, 1.812, 17.351], [8.796, 10.125, 24.114], [2.107, 3.123, 25.66], [1.19, 7.809, 20.428], [4.216, 5.493, 15.763], [9.777, 9.671, 16.682], [6.215, 4.875, 25.232], [10.165, 3.125, 25.59], [0.959, 4.873, 25.225], [5.946, 2.477, 20.327], [4.347, 3.361, 17.618], [7.237, 4.683, 19.762], [4.96, 1.381, 23.653], [4.96, 8.375, 23.652], [7.364, 6.625, 25.646], [2.105, 6.626, 25.652], [8.984, 8.631, 19.68], [7.679, 8.374, 23.828], [10.207, 1.378, 23.634], [9.855, 4.701, 19.41], [9.088, 6.788, 16.724], [10.208, 8.379, 23.635], [3.428, 1.519, 19.746], [6.986, 2.053, 17.592], [6.216, 8.373, 25.23], [2.763, 4.821, 16.971], [7.363, 3.126, 25.648], [0.959, 8.376, 25.223], [3.88, 6.74, 21.978], [3.548, 10.128, 24.135], [4.919, 10.128, 25.607], [8.562, 0.87, 14.925], [2.104, 10.126, 25.656], [5.089, 8.446, 21.471], [0.682, 10.284, 21.214], [4.811, 1.247, 21.426], [6.738, 9.114, 17.314], [10.166, 6.626, 25.59], [4.919, 6.627, 25.612], [1.651, 5.098, 21.099], [10.177, 4.776, 21.401], [1.236, 5.416, 15.796], [10.294, 0.951, 16.106], [9.702, 2.82, 16.816], [2.699, 3.429, 20.396], [8.796, 3.126, 24.115], [9.92, 1.318, 21.51], [2.432, 1.378, 23.84], [10.207, 4.874, 23.637], [2.401, 6.395, 18.155], [2.434, 8.379, 23.842], [4.958, 4.88, 23.652], [0.807, 2.689, 20.757], [10.163, 10.131, 25.589], [7.678, 1.375, 23.837], [8.795, 10.164, 22.004], [2.797, 6.584, 20.174], [6.311, 1.833, 15.413], [9.133, 6.78, 13.868], [10.218, 3.26, 13.804], [1.898, 3.554, 18.449], [1.965, 1.727, 11.6], [1.009, 8.409, 14.335], [7.948, 6.629, 18.853], [2.546, 9.211, 17.316], [9.111, 4.858, 15.183], [5.419, 9.53, 11.724], [5.864, 5.006, 21.524], [9.33, 1.275, 12.771], [0.885, 9.971, 12.315], [4.062, 4.876, 19.904], [7.526, 10.476, 19.023], [3.682, 10.104, 21.971], [6.655, 4.284, 15.196], [1.096, 1.17, 17.789], [10.296, 7.544, 12.148], [9.262, 1.506, 19.587], [8.051, 8.511, 15.28], [3.949, 8.258, 19.813], [2.233, 9.903, 19.61], [6.999, 4.889, 11.227], [0.811, 7.703, 16.714], [4.496, 0.736, 16.565], [1.862, 4.022, 13.8], [6.016, 10.2, 20.825], [6.468, 7.178, 20.878], [4.624, 8.888, 16.383]]}, "structure_after_r2SCAN": {"cell_angstrom": [10.5, 10.5, 31.0], "elements": "O O O O O Si Si O O O O O O O Si O O Si O O O Si Si Si Si O O Si O O O Si O Si O O O O O O O Si O O O Si O Si O O Si Si O O Si O Si O O Si Si O O O Si O Si O O Si O Si Hf Hf Hf Hf Hf O O O O Hf O O Hf O Hf Hf Hf O O O O Hf O Hf O O O O O O O O O O O O O O O Hf Hf O Hf O Hf O O O Hf O Hf O O O O Hf O Hf O Hf Hf Hf O O O O O O O O O Hf Pr O O O O O Pr O Pr O Pr Pr O O Pr O O O Pr O Pr O Pr O Pr O Pr O O Pr", "tags": "111011110011111000011110100010110000011011011000010000010010110001100001212121212122212122111222111222212211211212212212111122111111212212212211111111111111111111111111111111", "positions_angstrom": [[9.678, 8.457, 10.048], [2.364, 7.472, 10.403], [2.32, 4.809, 10.065], [6.349, 4.383, 5.822], [6.722, 7.452, 11.599], [4.66, 10.142, 12.865], [2.884, 6.022, 11.044], [4.502, 6.04, 11.113], [3.03, 7.819, 6.175], [0.044, 4.913, 8.553], [0.12, 0.452, 9.919], [3.176, 9.624, 13.436], [6.849, 8.923, 9.435], [5.905, 7.049, 14.899], [1.403, 0.37, 10.908], [4.617, 9.996, 6.343], [5.6, 1.878, 5.829], [1.66, 4.864, 8.609], [2.139, 3.711, 7.577], [3.618, 3.656, 12.242], [7.884, 9.808, 11.896], [7.533, 3.47, 10.864], [2.467, 8.746, 9.425], [7.954, 4.515, 6.087], [6.103, 6.181, 10.82], [3.749, 8.804, 8.523], [10.024, 2.492, 7.508], [2.183, 3.877, 5.956], [6.502, 2.871, 9.825], [4.959, 3.397, 7.902], [5.673, 9.941, 14.098], [1.561, 9.773, 13.672], [3.728, 3.622, 5.526], [8.817, 10.15, 6.223], [9.662, 0.844, 5.491], [1.021, 2.878, 5.361], [1.15, 9.013, 8.521], [4.426, 1.242, 12.601], [7.482, 2.573, 12.179], [2.187, 6.271, 8.014], [1.906, 6.021, 12.322], [3.592, 2.242, 11.586], [5.723, 0.973, 8.301], [6.323, 6.381, 9.226], [2.649, 10.064, 10.358], [6.803, 7.678, 8.373], [1.872, 5.429, 5.547], [10.202, 9.527, 9.005], [5.679, 7.827, 7.204], [2.273, 2.919, 15.443], [5.149, 3.364, 6.274], [10.038, 2.383, 5.88], [9.385, 9.998, 7.724], [8.171, 4.303, 7.702], [5.798, 0.552, 6.719], [4.03, 2.069, 10.043], [9.48, 3.697, 8.45], [8.848, 3.365, 5.34], [5.916, 5.417, 16.969], [4.233, 8.568, 7.009], [6.759, 9.008, 11.092], [8.988, 3.351, 10.002], [7.244, 10.468, 6.339], [8.555, 5.945, 5.57], [9.135, 7.288, 6.289], [0.965, 0.586, 14.402], [5.263, 2.315, 9.044], [8.223, 7.359, 7.648], [0.26, 7.228, 6.467], [1.817, 6.752, 6.502], [8.934, 8.699, 5.488], [5.569, 5.532, 15.361], [0.635, 1.485, 24.647], [5.921, 3.548, 18.034], [3.23, 3.235, 23.562], [9.688, 8.627, 20.786], [8.478, 6.735, 23.538], [3.495, 3.133, 21.467], [2.114, 4.984, 23.266], [8.686, 3.29, 21.449], [7.358, 4.986, 23.254], [10.141, 3.004, 18.15], [4.601, 3.239, 25.035], [7.043, 10.23, 25.072], [5.895, 1.484, 24.658], [8.983, 6.67, 21.278], [3.231, 6.737, 23.559], [2.864, 1.764, 16.891], [8.476, 10.235, 23.538], [1.787, 3.233, 25.083], [0.838, 7.915, 19.745], [3.952, 5.359, 15.176], [9.479, 9.615, 16.321], [5.895, 4.985, 24.655], [9.845, 3.235, 25.014], [0.64, 4.983, 24.649], [5.64, 2.604, 19.806], [4.092, 3.346, 17.195], [6.973, 4.762, 19.224], [4.64, 1.491, 23.076], [4.64, 8.485, 23.075], [7.044, 6.735, 25.07], [1.786, 6.736, 25.075], [8.642, 8.714, 19.15], [7.36, 8.484, 23.251], [9.887, 1.488, 23.057], [9.574, 4.804, 18.835], [8.798, 6.757, 16.299], [9.888, 8.489, 23.059], [3.138, 1.6, 19.218], [6.774, 2.058, 17.071], [5.897, 8.483, 24.654], [2.559, 4.829, 16.518], [7.043, 3.236, 25.072], [0.639, 8.486, 24.646], [3.538, 6.86, 21.408], [3.228, 10.238, 23.558], [4.599, 10.238, 25.03], [8.386, 0.849, 14.539], [1.785, 10.236, 25.079], [4.77, 8.549, 20.906], [0.348, 10.372, 20.7], [4.496, 1.354, 20.86], [6.479, 8.908, 17.034], [9.846, 6.736, 25.013], [4.599, 6.737, 25.035], [1.31, 5.222, 20.539], [9.825, 4.885, 20.823], [0.972, 5.377, 15.38], [10.055, 0.888, 15.818], [9.478, 2.854, 16.297], [2.364, 3.546, 19.868], [8.476, 3.236, 23.539], [9.592, 1.418, 20.948], [2.112, 1.488, 23.264], [9.888, 4.984, 23.061], [2.232, 6.504, 17.577], [2.114, 8.489, 23.265], [4.638, 4.99, 23.076], [0.49, 2.794, 20.237], [9.843, 10.241, 25.012], [7.359, 1.485, 23.26], [8.45, 10.272, 21.421], [2.472, 6.701, 19.618], [6.192, 1.849, 14.845], [8.994, 6.856, 13.537], [10.025, 3.356, 13.276], [1.608, 3.64, 17.947], [1.954, 1.747, 11.562], [0.94, 8.383, 14.127], [7.516, 6.789, 18.29], [2.234, 9.38, 16.826], [8.905, 4.856, 14.781], [5.227, 9.521, 11.492], [5.474, 5.088, 20.914], [9.242, 1.265, 12.457], [0.816, 9.961, 12.165], [3.705, 4.998, 19.349], [7.24, 10.524, 18.543], [3.358, 10.21, 21.398], [6.479, 4.308, 14.721], [0.834, 1.217, 17.435], [10.445, 7.486, 12.032], [8.953, 1.592, 19.029], [7.764, 8.494, 14.852], [3.644, 8.365, 19.238], [1.933, 10.015, 19.126], [7.072, 4.965, 11.26], [0.51, 7.658, 16.379], [4.344, 0.748, 16.087], [1.679, 3.966, 13.495], [5.682, 10.302, 20.256], [6.122, 7.264, 20.34], [4.381, 8.891, 16.056]]}, "notes_on_the_results": {"known_limit": "Where our DFT code holds a lanthanide's 4f shell in the core, it uses pslibrary's PAW files with an added f projector. That projector was set by agreement with VASP, so a repeat in VASP isn't wholly independent. "}, "run_times": ["melt and quench of 2 cells with the learned potential PET-MAD, 64 runs (174 atoms): 2,315 to 6,805 s each on 4 vCPUs (AMD EPYC, Intel Xeon).", "r²SCAN relaxation in our DFT code, 128 runs (174 atoms): 188 to 1,014 s each on 16 vCPUs (AMD EPYC, Intel Xeon).", "HSE06 single point in our DFT code, 4 runs (174 atoms): 614 to 946 s each on 16 vCPUs (AMD EPYC, Intel Xeon)."]}